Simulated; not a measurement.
{"material": "amorphous SiO₂/largely crystalline HfO₂ with an oxide layer of 50% Cs and 50% Nb", "family": "dipole layers between amorphous silica and largely crystalline hafnia", "design": {"dopant": "Cs", "codopant": "Nb", "share": 50}, "added_cations_1e14_per_cm2": {"Cs": 3.63, "Nb": 3.63}, "method": "Learned potentials made this structure. NEP89 quenched the two films, and PET-MAD relaxed them, and then, with every mass set to 25 u, melted the middle of the stack at 5000 K, held it at 3200 K for 4.5 ps, cooled it to 1400 K in 9 ps and then to 100 K, and relaxed it. r²SCAN at 500 eV (PAW, Γ point, dipole correction) then relaxed it for up to 12 steps, towards 0.12 eV/Å. Atoms tagged 0 stayed where the potentials put them, and those tagged 2 moved as one body. The undoped stacks' and crystalline oxides' values were calculated beforehand in the DFT code, with the same PAW files. A threshold shift is the vacuum step of a blank, which is the same stack with a layer of HfO₂, less this stack's.", "check_against_measurements": "This method missed its check: for six elements, differences between mean shifts were 0.32 V off, where 0.25 was allowed and predicting no change gives 0.44. That supports a large change's direction, and not its size. The other quantities are unchecked. No measured shift was compared for Cs. No measured shift was compared for Nb.", "limits": "There is no silicon channel, gate metal or fixed charge, and the layer was put at the interface by hand. The potentials have no explicit long-range electrostatics. PET-MAD's energies favour large dipoles more than r²SCAN's do, so it probably exaggerates differences between layers. The slab's free faces can set its gap. The melt's height is fixed by an assumed volume for each oxide, which the added thickness mostly repeats.", "note": "This is one small glass. Its step scatters from glass to glass by 0.6 to 1.2 V, depending on the layer, so only the mean of many is a prediction. A state's shares are as the DFT code divides it among the atoms, and another division would give other shares.", "zero_of_the_shifts": "The blank only adds HfO₂ to HfO₂, which should shift nothing, yet its vacuum step lies 0.26 ± 0.05 V from that of the stack with no layer, for an unknown cause. So the zero of these shifts is unsure by about that much, and those from the blank were mostly more negative than the measured ones.", "threshold_shift_of_all_cells_V": {"mean": -1.12, "standard_error": 0.103, "cells": 126, "mean_from_the_stack_with_no_layer": -0.86}, "r2SCAN": {"vacuum_step_hafnia_less_silica_eV": -1.61, "slab_gap_eV": 3.697, "highest_filled_state_shares": {"O": 0.93, "Si": 0.04, "Hf": 0.0, "Nb": 0.0, "Cs": 0.03}, "lowest_empty_state_shares": {"O": 0.33, "Si": 0.01, "Hf": 0.13, "Nb": 0.53, "Cs": 0.0}, "threshold_shift_V": 0.334, "largest_force_left_eV_per_angstrom": 0.587, "dopants": {"Cs": {"effective_coordination_number": 6.29, "oxygen_bond_angstrom": 3.093, "share_of_its_oxygens_on_Si": 0.55, "share_of_its_oxygens_on_Hf": 0.32}, "Nb": {"effective_coordination_number": 4.17, "oxygen_bond_angstrom": 1.894, "share_of_its_oxygens_on_Si": 0.22, "share_of_its_oxygens_on_Hf": 0.61}}, "Si_O_Si_bridges": 45, "oxygens_on_one_Si": 6, "O_O_bonds": 0}, "structure_from_the_learned_potentials": {"cell_angstrom": [10.5, 10.5, 30.0], "elements": "O O O O O O Si O Si Si Si O O O O O Si Si Si O O O O O O Si Si Si O O O Si O O O O Si O O O O Si O O O O Si Si O O Si Si O O Si O O O O O Si Si Si Si O O O Si O O O Si O O Hf O O Hf Hf Hf O O O Hf O O O O Hf O O O Hf O O Hf O O O O Hf O Hf O O Hf O O O O O O Hf Hf Hf O Hf Hf O O O Hf Hf O Hf O O O Hf O Hf O O O O O O O O Hf Hf O O Hf Nb O O O O Cs Cs Cs Nb Nb O Cs O O O O O O O Nb", "tags": "01000110010010111010110110011101111010000110111101110000110000011010101022221112112112212212212122211122122221112211111112221112121121212122221111111111111111111111", "positions_angstrom": [[2.609, 7.785, 8.18], [8.719, 6.588, 11.932], [5.663, 5.964, 8.397], [4.306, 8.141, 6.232], [8.296, 1.01, 6.068], [8.026, 9.38, 12.122], [9.54, 1.014, 9.605], [8.242, 5.737, 7.392], [5.286, 4.387, 8.331], [8.745, 7.995, 12.733], [10.488, 8.053, 6.346], [6.395, 3.799, 7.321], [3.108, 3.687, 11.271], [2.153, 3.563, 5.612], [5.304, 3.879, 9.828], [1.744, 9.85, 9.261], [1.619, 4.311, 11.743], [8.825, 5.439, 5.905], [1.305, 8.295, 8.983], [3.838, 4.085, 7.669], [4.343, 1.553, 9.748], [1.592, 5.92, 12.242], [0.274, 1.742, 5.902], [7.62, 1.565, 11.887], [4.887, 6.719, 14.474], [6.728, 1.001, 6.398], [0.624, 3.317, 6.146], [2.969, 9.784, 12.969], [7.608, 6.599, 9.755], [9.606, 2.631, 9.63], [6.477, 1.127, 8.026], [5.418, 0.451, 9.141], [1.003, 3.468, 12.903], [5.952, 10.34, 10.583], [5.333, 2.647, 12.072], [6.797, 8.0, 7.416], [0.597, 3.222, 9.255], [1.538, 8.068, 5.828], [9.853, 0.628, 8.096], [2.889, 5.972, 6.156], [6.051, 10.086, 5.975], [1.144, 7.457, 12.026], [1.657, 1.971, 9.565], [4.785, 4.361, 5.252], [2.531, 0.276, 11.709], [0.895, 4.431, 10.257], [4.414, 2.899, 10.753], [1.612, 0.533, 10.364], [9.567, 6.902, 5.608], [6.162, 6.885, 12.018], [7.42, 0.097, 11.21], [7.349, 6.023, 11.263], [9.976, 4.324, 5.576], [4.895, 9.647, 8.296], [7.15, 6.618, 8.209], [6.222, 2.207, 5.415], [2.345, 8.327, 12.678], [10.368, 8.122, 12.875], [7.487, 4.775, 5.142], [0.604, 3.731, 7.7], [3.409, 4.463, 6.135], [5.507, 8.925, 6.978], [6.265, 3.812, 5.701], [6.916, 3.029, 12.384], [0.963, 7.692, 10.438], [0.049, 7.833, 7.997], [0.037, 0.471, 10.802], [2.859, 7.511, 6.596], [7.799, 7.744, 14.023], [9.984, 9.557, 5.997], [7.273, 3.168, 13.904], [9.77, 0.587, 6.489], [8.859, 3.633, 22.843], [1.866, 8.884, 22.85], [7.109, 10.298, 23.329], [3.609, 1.238, 24.858], [0.039, 4.74, 21.194], [7.132, 0.823, 19.371], [1.903, 3.153, 20.748], [5.361, 2.385, 24.431], [7.128, 2.272, 20.914], [8.751, 4.801, 19.155], [3.614, 8.929, 24.809], [3.847, 0.802, 19.363], [7.198, 7.512, 20.846], [1.862, 6.162, 23.041], [7.112, 6.489, 24.853], [3.7, 7.562, 21.027], [7.111, 5.048, 23.327], [1.862, 3.634, 22.846], [8.893, 1.909, 19.117], [5.364, 3.631, 22.844], [3.61, 10.297, 23.332], [7.117, 0.238, 17.368], [8.861, 8.882, 22.847], [7.056, 6.047, 19.446], [0.112, 6.489, 24.855], [5.36, 0.911, 23.043], [7.111, 1.239, 24.853], [9.156, 8.994, 16.274], [0.247, 5.573, 19.257], [5.448, 4.783, 19.227], [8.86, 2.386, 24.428], [3.612, 3.68, 24.803], [3.589, 4.724, 21.112], [1.863, 7.633, 24.433], [1.861, 0.912, 23.042], [0.11, 1.24, 24.856], [3.613, 6.487, 24.854], [5.462, 2.011, 19.034], [9.863, 7.438, 19.786], [3.757, 2.209, 20.907], [0.111, 10.299, 23.331], [3.611, 5.048, 23.327], [8.814, 8.764, 20.79], [1.27, 9.392, 18.988], [5.416, 3.397, 20.703], [10.349, 8.324, 17.8], [7.128, 4.815, 21.193], [0.077, 2.166, 20.938], [3.417, 0.301, 17.347], [5.362, 7.634, 24.429], [1.861, 2.385, 24.431], [0.11, 8.93, 24.806], [5.397, 8.628, 20.723], [3.484, 10.023, 21.008], [7.181, 10.087, 21.127], [8.861, 0.909, 23.041], [1.922, 8.594, 20.744], [5.359, 8.883, 22.844], [0.088, 0.742, 19.396], [5.436, 9.959, 19.263], [5.362, 6.16, 23.038], [1.658, 4.188, 19.108], [7.109, 8.931, 24.803], [1.79, 6.76, 19.919], [7.111, 3.682, 24.805], [4.562, 9.454, 13.155], [0.108, 3.681, 24.802], [0.111, 5.049, 23.328], [8.862, 7.634, 24.432], [8.862, 6.161, 23.041], [0.114, 9.906, 21.19], [8.863, 3.378, 20.703], [5.773, 7.935, 13.653], [6.112, 8.973, 15.432], [8.979, 9.8, 19.042], [0.525, 0.62, 17.088], [1.934, 1.522, 19.359], [5.3, 1.512, 15.19], [2.181, 5.615, 15.265], [8.467, 5.202, 15.439], [7.376, 9.006, 16.781], [1.965, 10.272, 16.335], [8.234, 0.153, 9.837], [9.939, 1.402, 13.847], [7.292, 4.409, 11.52], [5.299, 7.217, 19.239], [0.02, 6.419, 17.441], [1.486, 8.529, 16.495], [3.272, 6.037, 17.851], [2.401, 10.442, 14.398], [7.548, 7.451, 17.886], [3.727, 6.063, 19.522]]}, "structure_after_r2SCAN": {"cell_angstrom": [10.5, 10.5, 30.0], "elements": "O O O O O O Si O Si Si Si O O O O O Si Si Si O O O O O O Si Si Si O O O Si O O O O Si O O O O Si O O O O Si Si O O Si Si O O Si O O O O O Si Si Si Si O O O Si O O O Si O O Hf O O Hf Hf Hf O O O Hf O O O O Hf O O O Hf O O Hf O O O O Hf O Hf O O Hf O O O O O O Hf Hf Hf O Hf Hf O O O Hf Hf O Hf O O O Hf O Hf O O O O O O O O Hf Hf O O Hf Nb O O O O Cs Cs Cs Nb Nb O Cs O O O O O O O Nb", "tags": "01000110010010111010110110011101111010000110111101110000110000011010101022221112112112212212212122211122122221112211111112221112121121212122221111111111111111111111", "positions_angstrom": [[2.609, 7.785, 8.18], [8.828, 6.525, 11.91], [5.663, 5.964, 8.397], [4.306, 8.141, 6.232], [8.296, 1.01, 6.068], [8.022, 9.289, 12.137], [9.59, 0.991, 9.618], [8.242, 5.737, 7.392], [5.286, 4.387, 8.331], [8.85, 7.944, 12.692], [10.488, 8.053, 6.346], [6.395, 3.799, 7.321], [3.159, 3.65, 11.316], [2.153, 3.563, 5.612], [5.319, 3.902, 9.832], [1.73, 9.839, 9.185], [1.655, 4.293, 11.694], [8.825, 5.439, 5.905], [1.302, 8.28, 8.962], [3.838, 4.085, 7.669], [4.39, 1.563, 9.733], [1.642, 5.884, 12.244], [0.274, 1.742, 5.902], [7.682, 1.484, 11.907], [4.57, 6.74, 14.156], [6.728, 1.001, 6.398], [0.624, 3.317, 6.146], [3.164, 9.764, 12.71], [7.664, 6.597, 9.734], [9.648, 2.611, 9.656], [6.477, 1.127, 8.026], [5.44, 0.443, 9.131], [0.969, 3.408, 12.792], [6.012, 10.329, 10.543], [5.434, 2.649, 12.04], [6.797, 8.0, 7.416], [0.622, 3.211, 9.233], [1.538, 8.068, 5.828], [9.853, 0.628, 8.096], [2.889, 5.972, 6.156], [6.051, 10.086, 5.975], [1.238, 7.428, 11.966], [1.709, 1.978, 9.476], [4.785, 4.361, 5.252], [2.698, 0.3, 11.52], [0.966, 4.43, 10.21], [4.469, 2.891, 10.754], [1.683, 0.54, 10.262], [9.567, 6.902, 5.608], [6.275, 6.716, 12.001], [7.466, 0.032, 11.205], [7.47, 5.941, 11.213], [9.976, 4.324, 5.576], [4.895, 9.647, 8.296], [7.15, 6.618, 8.209], [6.222, 2.207, 5.415], [2.468, 8.346, 12.445], [10.466, 8.126, 12.779], [7.487, 4.775, 5.142], [0.604, 3.731, 7.7], [3.409, 4.463, 6.135], [5.507, 8.925, 6.978], [6.265, 3.812, 5.701], [7.035, 3.003, 12.318], [0.991, 7.617, 10.386], [0.049, 7.833, 7.997], [0.137, 0.481, 10.786], [2.859, 7.511, 6.596], [7.988, 7.664, 14.048], [9.984, 9.557, 5.997], [7.412, 3.229, 13.817], [9.77, 0.587, 6.489], [9.509, 3.175, 22.209], [2.516, 8.426, 22.216], [7.76, 9.84, 22.694], [4.26, 0.78, 24.223], [0.712, 4.291, 20.559], [7.793, 0.363, 18.72], [2.538, 2.73, 20.119], [6.011, 1.927, 23.797], [7.768, 1.813, 20.279], [9.417, 4.372, 18.544], [4.265, 8.471, 24.174], [4.506, 0.379, 18.802], [7.869, 7.055, 20.228], [2.513, 5.704, 22.406], [7.762, 6.031, 24.218], [4.363, 7.145, 20.355], [7.761, 4.59, 22.693], [2.512, 3.176, 22.212], [9.513, 1.507, 18.48], [6.014, 3.173, 22.21], [4.261, 9.839, 22.698], [7.809, -0.284, 16.712], [9.511, 8.424, 22.212], [7.721, 5.592, 18.826], [0.763, 6.031, 24.221], [6.01, 0.453, 22.409], [7.762, 0.781, 24.219], [9.748, 8.61, 15.664], [0.914, 5.147, 18.635], [6.099, 4.346, 18.577], [9.51, 1.928, 23.794], [4.263, 3.222, 24.168], [4.236, 4.292, 20.48], [2.514, 7.175, 23.798], [2.512, 0.454, 22.408], [0.761, 0.782, 24.221], [4.263, 6.029, 24.219], [6.115, 1.577, 18.382], [10.5, 6.988, 19.169], [4.421, 1.794, 20.313], [0.762, 9.841, 22.697], [4.262, 4.59, 22.692], [9.468, 8.32, 20.173], [1.881, 8.974, 18.312], [6.071, 2.955, 20.058], [10.869, 7.856, 17.161], [7.764, 4.365, 20.556], [0.692, 1.743, 20.326], [4.004, -0.1, 16.864], [6.012, 7.176, 23.794], [2.512, 1.927, 23.796], [0.761, 8.472, 24.172], [6.081, 8.18, 20.088], [4.126, 9.577, 20.401], [7.834, 9.635, 20.505], [9.512, 0.451, 22.406], [2.563, 8.189, 20.093], [6.01, 8.425, 22.21], [0.704, 0.335, 18.788], [6.091, 9.535, 18.662], [6.012, 5.702, 22.404], [2.33, 3.755, 18.451], [7.759, 8.473, 24.169], [2.435, 6.331, 19.331], [7.762, 3.224, 24.17], [4.752, 9.417, 12.853], [0.759, 3.223, 24.168], [0.761, 4.591, 22.694], [9.512, 7.176, 23.797], [9.512, 5.703, 22.407], [0.782, 9.441, 20.571], [9.498, 2.938, 20.065], [5.715, 7.829, 13.534], [6.13, 8.622, 15.285], [9.611, 9.395, 18.473], [1.022, 0.383, 16.669], [2.58, 1.077, 18.843], [5.82, 1.279, 15.068], [2.972, 4.512, 14.967], [9.509, 4.928, 14.559], [7.916, 8.479, 16.067], [2.439, 9.933, 15.99], [8.333, 0.06, 9.87], [10.128, 1.084, 13.812], [7.462, 4.315, 11.379], [6.005, 6.784, 18.612], [0.677, 5.964, 16.824], [1.953, 8.194, 15.855], [3.937, 5.74, 17.248], [2.703, 10.445, 14.136], [8.277, 7.051, 17.271], [4.39, 5.662, 18.911]]}, "run_times": ["melt and quench of 2 cells with the learned potential PET-MAD, 64 runs (164 atoms): 2,175 to 7,073 s each on 4 vCPUs (AMD EPYC, Intel Xeon).", "r²SCAN relaxation, 127 runs (164 atoms): 113 to 1,420 s each on 16 vCPUs (AMD EPYC, Intel Xeon).", "HSE06 single point, 4 runs (164 atoms): 481 to 994 s each on 16 vCPUs (AMD EPYC, Intel Xeon)."]}